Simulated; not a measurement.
{"formula": "BaCa(CO3)2", "space_group": "P321", "property": "surface energy and band edges", "of": {"face": "(1 1 -2 2)", "terminations": ["O, with 2 O at 0.17 Å, O at 0.30 Å, O at 0.39 Å and CaC at 0.54 Å beneath it as cut", "O, with O at 0.53 Å, O at 0.62 Å and Ba3C2O4 at 0.89 Å beneath it as cut"]}, "method": {"name": "r²SCAN on a slab, with HSE06 for the band edges that are marked so", "program": "dft", "known_error": "In our tests on ten faces, ionisation energies were on average 0.4 eV off in HSE06 and 0.8 in r²SCAN, and up to 1.1 and 1.7 too low (MgO), and seven faces' affinities 0.3 and 0.4 eV off on average, and up to 0.9 and 1.2; the surface energy is untested."}, "notes": ["The band edges are the crystal's own, and leave out the face's states in the gap, which either side may hold.", "The cut parts a slightly buckled plane of atoms, and a face that ends in the whole plane can have very different values.", "The cut breaks 9.4 Ba–O (2.79 to 2.87 Å) and 7.5 Ca–O (2.37 to 2.58 Å) bonds per nm², for the two new faces together.", "The slab's two sides differ, so its energy and stress are their means, and any pair of numbers is in the order of the terminations.", "The slab is bare and stoichiometric. A learned potential (PET-OMat) chose its cut and starting positions, from which r²SCAN relaxed it, with its middle held. A reconstruction may have been missed.", "The remaining notes are on the crystal's structure and ground state.", "The gap in r²SCAN is typically 20 to 30% too narrow, by our tests."], "structure": {"cell": {"a": 8.69, "c": 6.125}, "sites": [["Ba", "3e", 0.3122, 0, 0], ["Ca", "3f", 0.6387, 0, 0.5], ["C", "2c", 0, 0, 0.2656], ["C", "2d", "1/3", "2/3", 0.1833], ["C", "2d", "1/3", "2/3", 0.6439], ["O", "6g", 0.0051, 0.8547, 0.2593], ["O", "6g", 0.1791, 0.6539, 0.1807], ["O", "6g", 0.1902, 0.5139, 0.6401]], "relaxed_in": "r²SCAN", "starting_structure": "a measured one from the Crystallography Open Database", "slab": {"atoms": 210, "thickness_A": 17.5, "surface_cell": {"a": 10.63, "b": 15.05, "gamma": 90.0}}}, "values": {"mean_surface_energy_J_per_m2": 0.55, "ionisation_energy_eV": [5.99, 5.67], "electron_affinity_eV": [1.2, 0.89], "ionisation_energy_hse06_eV": [6.89, 6.57], "electron_affinity_hse06_eV": [0.8, 0.47], "filled_surface_states_above_valence_top_eV": 0.83, "mean_tensile_surface_stress_averaged_over_directions_N_per_m": 0.1, "outer_atoms_move_out_from_slab_middle_A": [{"O": -0.23}, {"O": -0.63}]}, "ground_state": {"method": "r²SCAN", "program": "dft", "energy_above_hull_meV_per_atom": 0, "magnetic_order": "none"}, "run_times": {"this_property": ["The learned potential PET-OMat, first guess at the structure, which DFT may not use (30 atoms): 9 s on 4 vCPUs (Intel Xeon).", "The learned potential PET-OMat, screening and relaxations of candidate slabs, 4 runs: from 5.7 min (at most 200 atoms, 1 face) to 21 min (at most 128 atoms, 12 faces) on 16 vCPUs (AMD EPYC), summing to 43 min.", "r²SCAN single point, 15 runs: from 20 s (60 atoms, 24 k-points) to 2.4 min (210 atoms, 4 k-points, cell with vacuum) on 16 vCPUs (AMD EPYC), summing to 17 min.", "r²SCAN single point, 4 runs: from 23 s (30 atoms, 36 k-points) to 48 s (30 atoms, 48 k-points) on 4 vCPUs (AMD EPYC), summing to 2.5 min.", "r²SCAN relaxation in a fixed cell, 6 runs (cell with vacuum): from 30 s (60 atoms, 6 k-points, 7 steps) to 4.5 min (210 atoms, 4 k-points, 7 steps) on 16 vCPUs (AMD EPYC), summing to 13 min.", "r²SCAN single point with band energies, 3 runs (cell with vacuum): from 88 s (90 atoms, 12 k-points, bands at 16 k-points) to 8.6 min (210 atoms, 4 k-points, bands at 14 k-points) on 16 vCPUs (AMD EPYC), summing to 17 min.", "r²SCAN single point with band energies, 2 runs (30 atoms, bands at 1 k-point): 17 s (18 k-points) and 23 s (36 k-points) on 4 vCPUs (AMD EPYC).", "HSE06 single point (30 atoms, 18 k-points): 16 s on 16 vCPUs (AMD EPYC).", "HSE06 single point, 3 runs (cell with vacuum): from 43 s (60 atoms, 4 k-points) to 3.6 min (150 atoms, 2 k-points) on 16 vCPUs (AMD EPYC), summing to 6.7 min.", "Together these used 26 vCPU-hours.", "These runs were for 5 cuts of its faces together."]}}